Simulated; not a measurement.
{"formula": "Ac2CoMnO6", "space_group": "Fm-3m", "property": "band gap", "method": {"name": "HSE06, without phonons or spin–orbit coupling, but for the values that name the coupling", "program": "dft", "known_error": "In our tests on 44 magnetic insulators of 3d metals, HSE06 missed the measured gap, mostly an edge of absorption, by 0.7 eV on average, and was usually too wide."}, "notes": ["The least direct gap is taken within one spin.", "HSE06's band edges were sought on its k-mesh, at points where the ground state's bands lie at or near their edges, and where its own levels pointed to a narrower gap. So a place that symmetry doesn't fix is usually taken from those bands, and is only rough.", "That is with the moments along c, and is only an estimate, since a magnet's band edges may be other states in the two methods.", "Coordinates of k are in the reciprocal axes of the conventional cell.", "The remaining notes are on the crystal's structure and ground state.", "r²SCAN+U can choose the wrong magnetic order, or give one to a crystal that really has none."], "structure": {"cell": {"a": 7.883}, "sites": [["Co", "4a", 0, 0, 0], ["Mn", "4b", 0.5, 0.5, 0.5], ["Ac", "8c", 0.25, 0.25, 0.25], ["O", "24e", 0.2581, 0, 0]], "relaxed_in": "r²SCAN+U (U = 2.3 eV on Co and 1.7 eV on Mn)", "starting_structure": "a calculated one from the Alexandria database"}, "values": {"band_gap_eV": 2.05, "gap_type": "indirect", "valence_top_at": "L", "conduction_bottom_at": "X", "least_direct_gap_eV": 2.98, "least_direct_gap_at": "near k = (0.6, 0.34, 0)", "band_gap_with_spin_orbit_eV": 2.04, "sizes_of_the_largest_moments_within_atomic_spheres_μB": {"Mn": 2.76, "Co": 2.53}}, "ground_state": {"method": "r²SCAN+U", "program": "dft", "energy_above_hull_meV_per_atom": 0, "band_gap_eV": 1.23, "band_gap_with_spin_orbit_eV": 1.23, "magnetic_order": "ferromagnetic"}, "notes_on_the_results": {"notes": ["Both edges belong to the majority spin.", "The gap with spin–orbit coupling is HSE06's, less the 0.01 eV that the coupling takes from the gap in r²SCAN+U on this structure."]}, "run_times": {"this_property": ["HSE06 single point with band energies (10 atoms, 4×4×4 k-mesh, bands at 4 k-points, spin-polarised): 21 s on 16 vCPUs (AMD EPYC)."]}}